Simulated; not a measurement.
{"property": "hyperfine couplings of a paramagnetic defect, as ESR and ENDOR would see them", "host": "α-Al₂O₃", "formula": "Al2O3", "defect": "Ga on a site of Al next to La on a site of Al", "symbol": "Ga_Al–La_Al", "charge": 1, "spin_S": "1/2", "method": "Every coupling is calculated by DFT, and not measured, in the plane-wave PAW program VASP 6.6.1 (a patched build), with the tensors as in Szász, Hornos, Marsman and Gali (Phys. Rev. B 88, 075202). Each is under its method's name: the screened hybrid HSE06; DD-PBE0, an unscreened hybrid with a share of 1/ε∞ = 0.322 of exact exchange (with ε∞ from r²SCAN in our DFT code); the meta-GGA r²SCAN; or the GGA PBEsol. With less exact exchange a trapped carrier tends to spread further. The cell has 190 sites, on r²SCAN's lattice from our DFT code, with the Γ point alone, a cutoff of 405 eV and the PAW files Al_GW, Ga_d_GW, La_GW and O. The starting structure and the spin came from an earlier search over sites, shapes and spins, in r²SCAN and HSE06 in our DFT code. HSE06 relaxed it at that spin, aiming at forces under 0.05 eV/Å. Each method was then made self-consistent at that one structure and spin, from HSE06's orbitals. The contact term includes VASP's perturbative term for the core's polarisation at O, which VASP finds with a GGA's potential in every method. It leaves out the frozen core's polarisation at Al, Ga and La. No quadrupole coupling is given for La, as the field gradient there depends too much on the PAW file or on spin–orbit coupling. The calculation is scalar-relativistic, with no spin–orbit coupling, and so has no g shift and no orbital term. It has no vibrations either. Nuclear spins, moments and abundances are from EasySpin's table, after Stone (IAEA INDC(NDS)-0658 and 0650).", "lab_check": "For nuclei other than transition-metal guests' own, the method passed its check against 73 measured couplings of 45 centres: HSE06's median error in a coupling's size was 7%, with 65 within 30%. DD-PBE0's was 7%, r²SCAN's 10% and PBEsol's 19%. HSE06's median error in 16 measured quadrupole couplings' sizes was 8%, and 58 of 71 centres had the point group of their source's model. Signs weren't checked, and many of the measured values were read from abstracts or from others' tables. Another 8 measured centres have no finished calculation.", "known_error": "In tests in HSE06 on a few centres, the largest coupling of the atom with the most spin changed by up to 7% in a cell twice as large (5 centres, in SiC, AlN, Si₃N₄ and HfO₂), by up to 3% with a higher cutoff and finer grids (9 centres), and by under 1% when relaxed further (10). In the first two of those tests, weaker couplings changed by up to 11% and 6%. All of those were at the Γ point. For five more centres in smaller cells of InGaZnO₄, In₂O₃ and ZnO, three of them at a mean-value point, the higher cutoff and finer grids changed none by over 4%. In narrower gaps the spin reaches further, and the errors are larger: for Se⁺ in Si, in PBEsol, 512 sites on a mesh changed the nearest Si's coupling by about 20%, and a weaker one by over a factor of two. Each PAW file was tested on a few small radicals or free ions, against all-electron X2C in PySCF in the same functional, with the coupling's operator by our own code. Each isotope below has VASP's error in a for the worst test with s-like spin, and for the worst with pure p or d spin, whose a comes from polarisation alone, where there was such a test. Those errors are percentages of the all-electron HSE06 value, and a positive one lies on the side away from zero. With p or d spin, much of r²SCAN's and PBEsol's difference from HSE06 in a is this error in the core's treatment, so b and the atoms' spins compare the functionals more fairly. The field gradients weren't tested in that way. Quadrupole couplings of B, Zn, Ga, Ge and In may be somewhat off. Searching 61 defects again, with three times the random moves, found a lower state at 7 of their 183 stable charges (4%).", "definitions": "Couplings are for H = S·A·I, with the state's whole spin S, and include the sign of the isotope's magnetic moment. The isotropic part a is the contact term. The axial part b is half of the dipolar principal value of largest size, so an axial tensor has a + 2b along its axis and a − b across it. At g = 2, 28.0 MHz splits a line by 1 mT. Vzz is the electric field gradient's principal value of largest size, and η is |Vxx − Vyy|/|Vzz|. In the methods other than HSE06, b and Vzz are from the principal values whose axes lie nearest to HSE06's. An atom's spin is the net spin, in electrons, of all the space that is nearer to it than to any other atom, so a vacancy's is shared among its neighbours. The parts by angular momentum are those within its PAW sphere, which misses much of a diffuse orbital and can take in some of a neighbour's. Places are in Å from the defect's middle. They and the axes are in the Cartesian frame of the primitive cell below. A small v is a vacancy.", "notes": ["The quadrupole coupling of Al may be somewhat too small, through its PAW file."], "structure_in_HSE06": {"in_words": "One Ga lies on a 6-fold site of Al, with 6 O at 1.82 to 2.36 Å. One La lies 0.55 Å from a 6-fold site of Al, with 10 O at 2.14 to 3.04 Å. Those two atoms are 3.25 Å apart.", "atoms_as_element_x_y_z_spin": ["Ga 1.18 -0.64 0.92 -0.01", "La -1.18 0.64 -0.92 0.02", "O 2.88 -0.79 1.55 0.00", "O 0.33 0.91 1.48 0.00", "O 0.21 -2.12 1.64 0.00", "O 0.07 -1.16 -0.58 0.31", "O 1.85 0.62 -0.64 0.00", "O -0.29 2.56 -0.60 0.01", "O -3.29 0.62 -0.61 0.00", "O 2.00 -2.04 -0.79 0.58", "O -2.03 -0.60 -2.85 0.00", "O 0.31 0.65 -2.86 0.00", "O -1.95 2.05 -2.83 0.01"]}, "spin_on_all_atoms_by_element": {"HSE06": {"Al": -0.01, "Ga": -0.01, "La": 0.02, "O": 1.0}, "DD-PBE0": {"Al": -0.01, "Ga": -0.01, "La": 0.02, "O": 1.0}, "r²SCAN": {"Al": -0.01, "Ga": -0.01, "La": 0.03, "O": 0.99}, "PBEsol": {"Al": -0.01, "Ga": 0.0, "La": 0.04, "O": 0.97}}, "isotopes": {"¹³⁹La": {"I": "7/2", "γ/2π_MHz/T": 6.061, "Q_barn": 0.2, "natural_abundance_percent": 99.91, "tests_on_radicals": {"with pure d spin": "none", "with s-like spin": {"all_electron_a_in_HSE06_MHz": 2920, "VASP's_error_percent": {"HSE06": -8, "r²SCAN": -11, "PBEsol": -17}}, "VASP's_error_in_b_in_HSE06_percent": -2}}, "⁶⁹Ga": {"I": "3/2", "γ/2π_MHz/T": 10.248, "Q_barn": 0.171, "natural_abundance_percent": 60.108, "tests_on_radicals": {"with s-like spin": {"all_electron_a_in_HSE06_MHz": 1783, "VASP's_error_percent": {"HSE06": -1, "r²SCAN": -3, "PBEsol": 0}}, "with pure p spin": {"all_electron_a_in_HSE06_MHz": -310, "VASP's_error_percent": {"HSE06": 22, "r²SCAN": 31, "PBEsol": 5}}, "VASP's_error_in_b_in_HSE06_percent": -2}}, "¹⁷O": {"I": "5/2", "γ/2π_MHz/T": -5.774, "Q_barn": -0.0256, "natural_abundance_percent": 0.038, "tests_on_radicals": {"with s-like spin": {"all_electron_a_in_HSE06_MHz": -275, "VASP's_error_percent": {"HSE06": 3, "r²SCAN": 15, "PBEsol": 6}}, "with pure p spin": {"all_electron_a_in_HSE06_MHz": -58.8, "VASP's_error_percent": {"HSE06": 5, "r²SCAN": 69, "PBEsol": 19}}, "VASP's_error_in_b_in_HSE06_percent": 2}}, "²⁷Al": {"I": "5/2", "γ/2π_MHz/T": 11.103, "Q_barn": 0.1466, "natural_abundance_percent": 100.0, "tests_on_radicals": {"with s-like spin": {"all_electron_a_in_HSE06_MHz": 640, "VASP's_error_percent": {"HSE06": -1, "r²SCAN": -5, "PBEsol": 0}}, "with pure p spin": {"all_electron_a_in_HSE06_MHz": -118, "VASP's_error_percent": {"HSE06": 4, "r²SCAN": 11, "PBEsol": -4}}, "VASP's_error_in_b_in_HSE06_percent": 0}}}, "about_the_shells": "No symmetry was imposed on the runs. The approximate point group has those of the crystal's operations that keep the nearby atoms within 0.07 Å (0.2 Å in a flexible network, if its bonds match), and the main spins and their couplings within 15%, in HSE06 or on a mesh if one was run. Spins and tensors are averaged over it, since the supercell and its k-point often have less symmetry than the defect. Where they split like nuclei by more than that, the group found is too low. A shell is the nuclei of one element that lie about as far from the defect's middle and whose principal values match within about 5% of the largest, by symmetry or by chance. Its values are their mean, and its place, neighbours and axis are those of one of them. Only the defect's own atoms, those with the most spin and the most strongly coupled are given, and none that lies nearly as close to the defect's image in the next cell. The values are for one frozen structure, whose spin can be gathered on fewer atoms than ESR finds. A real centre that hops or tunnels between like distortions shows their average, and one on another of the host's sites may differ.", "approximate_point_group": "C1", "shells": [{"nucleus": "¹³⁹La", "count": 1, "role": "the defect's own", "place_Å": "-1.18 0.64 -0.92", "from_the_nearest_atom_with_the_most_spin_Å": 4.16, "neighbours": "10 O at 2.14 to 3.04 Å", "spin_on_each_atom": {"HSE06": 0.023, "DD-PBE0": 0.02, "r²SCAN": 0.029, "PBEsol": 0.035}, "spin_in_its_sphere_in_HSE06": {"s": 0.002, "p": 0.016, "d": 0.006, "f": 0.002}, "isotropic_a_MHz": {"HSE06": 34.4, "DD-PBE0": 43.2, "r²SCAN": 33.9, "PBEsol": -13.4}, "axial_b_MHz": {"HSE06": 39.9, "DD-PBE0": 34.3, "r²SCAN": 52.6, "PBEsol": 61.0}, "principal_values_in_HSE06_MHz": [114, -5.67, -5.31], "axis_of_b_in_HSE06": "-0.41 0.91 -0.10"}, {"nucleus": "⁶⁹Ga", "count": 1, "role": "the defect's own", "place_Å": "1.18 -0.64 0.92", "from_the_nearest_atom_with_the_most_spin_Å": 2.36, "neighbours": "5 O at 1.82 to 2.12 Å", "spin_on_each_atom": {"HSE06": -0.006, "DD-PBE0": -0.007, "r²SCAN": -0.005, "PBEsol": -0.002}, "spin_in_its_sphere_in_HSE06": {"s": -0.003, "p": -0.007, "d": 0.001}, "isotropic_a_MHz": {"HSE06": -53.1, "DD-PBE0": -58.9, "r²SCAN": -44.8, "PBEsol": -32.4}, "axial_b_MHz": {"HSE06": -1.86, "DD-PBE0": -2.27, "r²SCAN": -1.28, "PBEsol": -0.67}, "principal_values_in_HSE06_MHz": [-56.8, -52.2, -50.3], "axis_of_b_in_HSE06": "-0.03 0.48 0.88", "quadrupole_coupling_eQVzz/h_MHz": {"HSE06": 27.7, "DD-PBE0": 28.0, "r²SCAN": 27.0, "PBEsol": 26.3}, "η_in_HSE06": 0.79}, {"nucleus": "¹⁷O", "count": 1, "role": "the one with the most spin in HSE06", "place_Å": "2.00 -2.04 -0.79", "neighbours": "3 Al at 1.87 to 2.00 Å and 1 O at 2.13 Å", "spin_on_each_atom": {"HSE06": 0.58, "DD-PBE0": 0.616, "r²SCAN": 0.5, "PBEsol": 0.43}, "spin_in_its_sphere_in_HSE06": {"s": 0.011, "p": 0.495}, "isotropic_a_MHz": {"HSE06": -54.8, "DD-PBE0": -61.5, "r²SCAN": -76.7, "PBEsol": -29.8}, "core's_part_of_a_in_HSE06_MHz": 80.3, "axial_b_MHz": {"HSE06": -95.0, "DD-PBE0": -101, "r²SCAN": -82.5, "PBEsol": -68.9}, "principal_values_in_HSE06_MHz": [-245, 40.3, 40.1], "axis_of_b_in_HSE06": "0.80 -0.37 -0.47", "quadrupole_coupling_eQVzz/h_MHz": {"HSE06": -9.34, "DD-PBE0": -10.2, "r²SCAN": -7.54, "PBEsol": -5.87}, "η_in_HSE06": 0.31}, {"nucleus": "¹⁷O", "count": 1, "place_Å": "0.07 -1.16 -0.58", "from_the_nearest_atom_with_the_most_spin_Å": 2.13, "neighbours": "2 Al at 1.89 to 1.94 Å, 1 Ga at 1.94 Å, 1 O at 2.13 Å and 1 La at 2.22 Å", "spin_on_each_atom": {"HSE06": 0.312, "DD-PBE0": 0.303, "r²SCAN": 0.304, "PBEsol": 0.286}, "spin_in_its_sphere_in_HSE06": {"s": 0.01, "p": 0.275}, "isotropic_a_MHz": {"HSE06": -68.9, "DD-PBE0": -74.3, "r²SCAN": -74.3, "PBEsol": -45.3}, "core's_part_of_a_in_HSE06_MHz": 45.2, "axial_b_MHz": {"HSE06": -53.9, "DD-PBE0": -52.8, "r²SCAN": -52.5, "PBEsol": -47.5}, "principal_values_in_HSE06_MHz": [-177, -15.5, -14.4], "axis_of_b_in_HSE06": "0.80 -0.59 0.07", "quadrupole_coupling_eQVzz/h_MHz": {"HSE06": -4.37, "DD-PBE0": -4.36, "r²SCAN": -3.89, "PBEsol": -3.22}, "η_in_HSE06": 0.45}, {"nucleus": "¹⁷O", "count": 1, "place_Å": "2.61 -3.43 -2.81", "from_the_nearest_atom_with_the_most_spin_Å": 2.52, "neighbours": "4 Al at 1.86 to 1.99 Å", "spin_on_each_atom": {"HSE06": 0.04, "DD-PBE0": 0.036, "r²SCAN": 0.051, "PBEsol": 0.056}, "spin_in_its_sphere_in_HSE06": {"s": 0.001, "p": 0.036}, "isotropic_a_MHz": {"HSE06": -6.06, "DD-PBE0": -6.59, "r²SCAN": -7.96, "PBEsol": -3.73}, "core's_part_of_a_in_HSE06_MHz": 6.04, "axial_b_MHz": {"HSE06": -7.52, "DD-PBE0": -6.86, "r²SCAN": -9.07, "PBEsol": -9.29}, "principal_values_in_HSE06_MHz": [-21.1, 1.48, 1.44], "axis_of_b_in_HSE06": "-0.17 0.61 0.77", "quadrupole_coupling_eQVzz/h_MHz": {"HSE06": 2.07, "DD-PBE0": 2.14, "r²SCAN": 1.84, "PBEsol": 1.76}, "η_in_HSE06": 0.59}, {"nucleus": "²⁷Al", "count": 1, "place_Å": "3.61 -2.06 0.26", "from_the_nearest_atom_with_the_most_spin_Å": 1.92, "neighbours": "6 O at 1.83 to 1.95 Å", "spin_on_each_atom": {"HSE06": 0.001, "DD-PBE0": 0.001, "r²SCAN": 0.001, "PBEsol": 0.002}, "spin_in_its_sphere_in_HSE06": {"s": -0.001, "d": 0.002}, "isotropic_a_MHz": {"HSE06": -13.0, "DD-PBE0": -13.5, "r²SCAN": -12.0, "PBEsol": -8.35}, "axial_b_MHz": {"HSE06": 2.08, "DD-PBE0": 2.17, "r²SCAN": 1.71, "PBEsol": 1.6}, "principal_values_in_HSE06_MHz": [-15.2, -15.0, -8.88], "axis_of_b_in_HSE06": "0.83 0.01 0.56", "quadrupole_coupling_eQVzz/h_MHz": {"HSE06": 3.21, "DD-PBE0": 3.42, "r²SCAN": 2.66, "PBEsol": 2.4}, "η_in_HSE06": 0.81}, {"nucleus": "²⁷Al", "count": 1, "place_Å": "1.11 -3.51 -1.53", "from_the_nearest_atom_with_the_most_spin_Å": 1.87, "neighbours": "6 O at 1.85 to 1.98 Å", "spin_on_each_atom": {"HSE06": -0.006, "DD-PBE0": -0.006, "r²SCAN": -0.005, "PBEsol": -0.004}, "spin_in_its_sphere_in_HSE06": {"s": -0.002, "p": -0.003, "d": -0.001}, "isotropic_a_MHz": {"HSE06": -13.8, "DD-PBE0": -14.8, "r²SCAN": -12.1, "PBEsol": -9.87}, "axial_b_MHz": {"HSE06": 0.8, "DD-PBE0": 0.82, "r²SCAN": 0.64, "PBEsol": 0.59}, "principal_values_in_HSE06_MHz": [-14.9, -14.3, -12.2], "axis_of_b_in_HSE06": "0.31 0.87 0.39", "quadrupole_coupling_eQVzz/h_MHz": {"HSE06": -2.1, "DD-PBE0": -2.01, "r²SCAN": -2.32, "PBEsol": -2.62}, "η_in_HSE06": 0.66}, {"nucleus": "²⁷Al", "count": 1, "place_Å": "1.24 -0.71 -2.07", "from_the_nearest_atom_with_the_most_spin_Å": 2.0, "neighbours": "6 O at 1.79 to 2.04 Å", "spin_on_each_atom": {"HSE06": -0.007, "DD-PBE0": -0.008, "r²SCAN": -0.006, "PBEsol": -0.005}, "spin_in_its_sphere_in_HSE06": {"s": -0.002, "p": -0.003, "d": -0.002}, "isotropic_a_MHz": {"HSE06": -12.5, "DD-PBE0": -13.2, "r²SCAN": -11.2, "PBEsol": -10.8}, "axial_b_MHz": {"HSE06": 0.63, "DD-PBE0": 0.63, "r²SCAN": 0.58, "PBEsol": 0.59}, "principal_values_in_HSE06_MHz": [-13.6, -12.8, -11.3], "axis_of_b_in_HSE06": "0.08 -0.65 0.75", "quadrupole_coupling_eQVzz/h_MHz": {"HSE06": 5.48, "DD-PBE0": 5.52, "r²SCAN": 5.26, "PBEsol": 5.31}, "η_in_HSE06": 0.65}], "agreement_between_methods": {"about": "Each is against HSE06. The overlap is 1 − Σ|s − s′|/Σ(|s| + |s′|) over all atoms, and is 1 where their spins are the same. The counts and the mean are over the shells above that have a principal value of 5 MHz or more in HSE06, and the mean is of the changes' sizes, in the principal value whose axis lies nearest to that of HSE06's largest.", "DD-PBE0": {"overlap_of_the_atoms'_spins": 0.97, "shells_with_the_same_sign_of_a": "8 of 8", "same_strongest_shell": true, "mean_change_in_the_largest_principal_value_percent": 5}, "r²SCAN": {"overlap_of_the_atoms'_spins": 0.92, "shells_with_the_same_sign_of_a": "8 of 8", "same_strongest_shell": true, "mean_change_in_the_largest_principal_value_percent": 12}, "PBEsol": {"overlap_of_the_atoms'_spins": 0.83, "shells_with_the_same_sign_of_a": "7 of 8", "same_strongest_shell": true, "mean_change_in_the_largest_principal_value_percent": 23}}, "host_crystal": {"space_group": "R-3c", "primitive_cell_Å": ["-4.7596 0.0000 0.0000", "2.3798 -4.1219 0.0000", "-2.3798 1.3740 4.3321"], "supercell_matrix": [[-2, -3, -1], [0, 2, -1], [3, 0, -1]], "nearest_image_Å": 12.7}, "run_times": ["a rough start in PBEsol or PBEsol+U, an HSE06 relaxation, and the couplings in HSE06 and then in the three other methods, in VASP (190 atoms): 5,003 s on 16 vCPUs (Intel Xeon)."]}